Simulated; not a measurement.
{"formula": "Mg2Ir5SiB2", "space_group": "P4/mbm", "property": "optical response and colour of a metal", "method": {"name": "r²SCAN", "program": "dft", "known_error": "In our tests on 21 metals, its reflectance near 633 nm missed the measured one by 4 percentage points in the median, but by 19 to 28 in copper, TiN and AuAl₂, and in an earlier test by 38 in VN."}, "notes": ["The spectrum is that of independent particles, without local fields or spin–orbit coupling. The free electrons' damping isn't calculated, but taken as 0.1 eV. The transitions between bands are smeared by 0.1 eV, and their lifetimes, which would smooth peaks and dips, are left out.", "A reflectance is a flat surface's at normal incidence, and the colour is that of its mirror reflection in daylight. They and ε are means over polarisations. The film is free-standing and has that mean ε, and the sunlight is AM1.5G. The sphere is far smaller than the wavelength, and a value for a range is a mean over photon energy.", "The lowest plasmon is taken as the first energy at which ε₁ rises through zero with an ε₂ under 2, or under 5 if that zero is sharp."], "structure": {"cell": {"a": 9.336, "c": 2.893}, "sites": [["Mg", "4g", 0.1749, 0.6749, 0], ["Ir", "2c", 0, 0.5, 0.5], ["Ir", "8j", 0.0723, 0.2092, 0.5], ["Si", "2a", 0, 0, 0], ["B", "4g", 0.3741, 0.8741, 0]], "relaxed_in": "r²SCAN", "starting_structure": "a measured one from the Crystallography Open Database"}, "values": {"unscreened_plasma_energy_of_free_electrons_eV": 3.99, "least_unscreened_plasma_energy_over_polarisations_eV": 3.33, "polarisation_of_plasmon_and_onset": "along c", "lowest_plasmon_eV": null, "interband_onset_eV": null, "reflectance_percent": {"450 nm": 46, "550 nm": 44, "633 nm": 42, "650 nm": 41}, "permittivity_at_633_nm": {"ε1": 8.2, "ε2": 14}, "interband_ε2": {"0.5 eV": 37, "0.75 eV": 36, "1 eV": 17, "1.25 eV": 13, "1.5 eV": 13, "2 eV": 13, "3 eV": 12, "5 eV": 11}, "colour_CIELAB": {"L*": 72, "a*": -1, "b*": -1, "C*": 2}, "sunlight_absorbed_by_an_opaque_piece_percent": 51, "daylight_through_a_10_nm_film_percent": 29, "width_of_hyperbolic_range_eV": 0.0, "absorption_of_a_small_sphere_in_water_um2_per_um3": {"400 to 700 nm": 12, "700 to 1350 nm": 8.2}, "mean_interband_ε2_from_800_to_2500_nm": 22}, "ground_state": {"method": "r²SCAN", "program": "dft", "energy_above_hull_meV_per_atom": 0, "magnetic_order": "none"}, "notes_on_the_results": {"notes": ["The free electrons' plasma energy is 3.99 eV (3.3 across c and 5.0 along c). The plasmon is given for light polarised along c, where the crystal conducts best. That polarisation's ε₁ first rises through zero at 1.25 eV, but with an ε₂ of 4.8 that is too damped to count as a plasmon. With such a loss a zero counts only if its width is under a fifth of its energy, and this one's width is 0.26 eV, which depends on the assumed damping. That polarisation has no plasmon up to 24 eV.", "Up to 8 eV, the mean ε₂ of the transitions between bands has a local peak of 16 at 2.7 eV. For light polarised along c, the ε₂ of the transitions between bands is already over 1 at 0.3 eV, the lowest energy that is looked at, so no onset is given.", "At 633 nm, by axis, ε is 7.6 + 16i across c and 9.5 + 8.2i along c. Depending on the polarisation, it reflects 45% across c and 34% along c, a contrast of 11 points.", "Between 0.5 and 5 eV, a small sphere of it in water absorbs with its most prominent peak at 1.18 eV, where its cross-section for each volume is 13 μm² per μm³ and ε is −3.1 + 4.9i for the polarisation that absorbs most. By 5 eV that cross-section has risen further, to 44. The sphere's plasmon needs ε₁ near −3.5 and a small ε₂.", "From 5.43 eV to 5.70 eV, ε₁ is negative for one polarisation and positive for another, and that is the widest of several such stretches. But to count as hyperbolic it has to be larger in size than ε₂ in both, and no such range is 0.05 eV wide. Within that stretch it comes nearest at 5.56 eV, where ε is 1.7 + 6.6i across c and −0.29 + 9.5i along c."]}, "run_times": {"this_property": ["r²SCAN single point with independent-particle optics (20 atoms, 256 k-points, 130 empty bands): 77 min on 4 vCPUs (AMD EPYC)."]}}